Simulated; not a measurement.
{"material": "amorphous Y₃₇Hf₃₃Zr₃₀ oxide", "family": "amorphous high-κ oxides", "design": {"base": "Zr", "second": "Y", "second_percent": 37, "third": "Hf", "third_percent": 33, "fourth": null, "fourth_percent": 0, "nitrogen": 0}, "nominal_atomic_percent": {"Hf": 11.72, "O": 64.48, "Y": 13.14, "Zr": 10.66}, "method": "One cell of this glass, which learned potentials quenched from the melt and DFT then relaxed. One cell's values scatter about the glass's. Springs kept the hot anions from pairing. So fast a quench leaves more disorder than a real glass has, and the composition may really crystallise or unmix. VASP then calculated the cells in r²SCAN+rVV10 at one k-point, without spin. A cell counts as relaxed if no force is over 0.15 eV/Å. A learned potential proposes how the ions follow a strain or a field, and directions in which it slides are pinned. That can leave one cell's modulus a fifth too high. The moduli are Voigt's averages, an upper bound. Neighbours are counted within 1.32 times the cation's usual distance to its three nearest anions, and their means are over the cations. The mean bond length averages each kind of bond's median. The formation energy is from the elements' crystals and molecules, whose runs had their own cutoff and k-meshes, with no correction. The electrons' responses are plain r²SCAN's. The spectrum is of independent electrons on a finer mesh, with the empty bands raised by HSE06's shift. Tauc's line is fitted where α is 30,000 to 200,000 per cm, and no gap is given where it ends well below the cells' lowest transitions. The index is at 633 nm, from ε∞ in a finite field, with that spectrum's dispersion.", "check_against_measurements": {"summary": "Against measurements on dense films and bulk glasses of oxides and oxynitrides, this method's mean error, and its root-mean-square error in a change, were: density 1% low and 5% (45 cases); Young's modulus 18% low and 21% (29 cases); index 1% high and 3% (34 cases); dielectric constant κ 3% low and 37% (76 cases); Tauc gap 13% low and 23% (31 cases, and 1 with no value). Over amorphous materials of all sorts, they were 1% high and 2% for 50 bond lengths, and 1% high and 13% for 53 coordination numbers. No formation energy or thermal conductivity was compared.", "properties": {"density": {"bar": "met", "least_change_taken_as_resolved": "12%"}, "Young's modulus": {"bar": "missed, with an error in a change of 21% (23% among films), against a bar of 11% and 64% for predicting no change", "least_change_taken_as_resolved": "26%"}, "refractive index": {"bar": "missed, with an error in a change of 4.1% among films, against a bar of 3.5% and 19% for predicting no change", "least_change_taken_as_resolved": "7%"}, "dielectric constant κ": {"bar": "missed, with an error in a change of 37% (45% among films), against a bar of 15% and 90% for predicting no change", "least_change_taken_as_resolved": "57%"}, "Tauc gap": {"bar": "missed, with an error in a change of 23%, against a bar of 9% and 39% for predicting no change", "least_change_taken_as_resolved": "26%"}, "mean bond length": {"bar": "missed, with an error in a change of 2.7% among films, against a bar of 2% and 22% for predicting no change", "least_change_taken_as_resolved": "4%"}, "mean coordination number": {"bar": "missed, with an error in a change of 13% (15% among films), against a bar of 10% and 69% for predicting no change", "least_change_taken_as_resolved": "17%"}}}, "known_limit": "In the comparison with measurements, five of nine films with much La or Zr had a calculated κ of 1.6 to 1.8 times the measured one, though two of LaLuO₃ had a third too little. So a rise in κ that comes from adding either may not be real.", "atoms_in_the_cell": {"Hf": 12, "O": 65, "Y": 14, "Zr": 10}, "density_g_per_cm3": 6.752, "youngs_modulus_gpa": 133.595, "mean_coordination": 6.444, "mean_bond_length_angstrom": 2.192, "formation_energy_ev_per_atom": -3.765, "static_dielectric_constant": 22.189, "refractive_index": 2.082, "tauc_gap_ev": 5.339, "bulk_modulus_gpa": 116.326, "shear_modulus_gpa": 51.045, "electronic_dielectric_constant": 4.202, "hse06_gap_between_levels_at_gamma_ev": 5.3, "failures": [], "structure_from_the_learned_potential": {"cubic_cell_side_angstrom": 10.962, "positions_angstrom": {"Hf": [[8.059, 1.896, 3.057], [8.819, 7.392, 6.264], [10.448, 2.056, 1.028], [5.666, 6.509, 0.549], [5.131, 3.118, 5.806], [7.698, 0.111, 6.431], [9.283, 7.325, 3.15], [10.891, 1.8, 8.234], [2.809, 9.886, 3.111], [5.489, 10.487, 0.993], [5.314, 0.581, 4.094], [0.897, 7.837, 4.779]], "O": [[4.888, 7.422, 5.325], [3.649, 6.127, 0.951], [9.801, 7.78, 1.175], [10.233, 3.614, 8.188], [1.573, 9.532, 9.165], [6.94, 0.095, 8.396], [2.613, 9.324, 1.1], [6.384, 9.887, 5.193], [7.496, 6.624, 10.38], [3.193, 3.33, 10.668], [5.99, 1.264, 6.045], [0.143, 0.144, 7.007], [3.742, 10.436, 4.866], [10.711, 4.01, 0.624], [7.678, 6.923, 4.568], [8.962, 5.487, 7.126], [1.544, 0.602, 4.067], [1.366, 1.328, 1.248], [10.037, 1.231, 10.08], [5.148, 5.501, 9.789], [8.386, 2.578, 1.116], [10.72, 3.796, 5.624], [3.657, 2.001, 4.888], [9.435, 9.233, 9.571], [1.708, 9.3, 5.985], [7.452, 3.677, 9.71], [3.407, 7.307, 7.748], [8.733, 9.403, 7.029], [6.133, 2.609, 3.809], [5.611, 6.706, 2.68], [3.954, 0.706, 2.363], [7.147, 7.337, 7.465], [9.878, 8.743, 4.676], [5.336, 8.471, 0.14], [8.785, 1.678, 7.385], [6.423, 4.654, 1.3], [1.639, 2.315, 7.044], [1.944, 6.083, 5.486], [0.798, 9.312, 3.12], [4.959, 9.484, 2.779], [0.178, 9.905, 0.508], [10.779, 7.546, 7.181], [4.671, 4.798, 4.6], [1.498, 7.076, 10.662], [10.223, 6.352, 4.921], [0.473, 6.739, 2.821], [1.963, 4.326, 2.627], [3.875, 4.173, 7.04], [9.375, 0.278, 1.989], [8.451, 3.593, 4.287], [7.867, 8.705, 2.553], [3.869, 10.7, 10.457], [7.326, 10.201, 0.017], [5.848, 1.261, 10.755], [6.783, 4.086, 6.505], [6.641, 0.479, 2.505], [8.568, 0.788, 4.723], [1.76, 4.759, 8.838], [2.742, 7.944, 3.678], [4.821, 2.444, 8.608], [3.539, 0.2, 7.432], [10.394, 2.313, 3.041], [8.813, 5.482, 2.501], [5.076, 9.274, 8.528], [1.614, 1.543, 9.419]], "Y": [[2.497, 2.251, 2.945], [10.428, 10.876, 3.91], [5.333, 3.405, 10.739], [0.341, 5.283, 7.171], [3.379, 8.177, 9.845], [6.763, 4.914, 3.564], [7.893, 1.543, 9.801], [8.562, 4.809, 0.399], [6.889, 5.395, 8.4], [10.681, 4.508, 3.571], [3.42, 5.985, 3.1], [4.146, 9.093, 6.579], [1.817, 4.934, 0.173], [7.221, 8.772, 9.102]], "Zr": [[3.749, 6.021, 6.296], [4.958, 0.416, 8.853], [2.844, 3.109, 8.609], [9.104, 9.621, 0.738], [6.237, 8.3, 3.843], [8.857, 3.545, 6.352], [0.895, 8.101, 1.269], [10.823, 9.319, 8.081], [2.145, 0.56, 6.052], [1.816, 10.934, 10.729]]}}, "structure_relaxed_by_dft": {"cubic_cell_side_angstrom": 10.95, "positions_angstrom": {"Hf": [[8.051, 1.889, 3.056], [8.804, 7.379, 6.249], [10.439, 2.045, 1.037], [5.669, 6.505, 0.556], [5.117, 3.11, 5.824], [7.682, 0.098, 6.429], [9.266, 7.312, 3.136], [10.88, 1.801, 8.214], [2.794, 9.891, 3.103], [5.49, 10.477, 0.994], [5.304, 0.584, 4.098], [0.885, 7.825, 4.774]], "O": [[4.855, 7.411, 5.283], [3.656, 6.124, 0.946], [9.79, 7.765, 1.167], [10.197, 3.615, 8.184], [1.574, 9.516, 9.149], [6.942, 0.09, 8.383], [2.608, 9.315, 1.099], [6.367, 9.867, 5.207], [7.491, 6.627, 10.365], [3.2, 3.317, 10.665], [5.987, 1.255, 6.047], [0.154, 0.152, 6.984], [3.734, 10.42, 4.863], [10.705, 4.005, 0.647], [7.66, 6.92, 4.566], [8.948, 5.486, 7.116], [1.551, 0.602, 4.056], [1.375, 1.332, 1.248], [10.042, 1.231, 10.074], [5.144, 5.513, 9.77], [8.381, 2.575, 1.116], [10.709, 3.778, 5.621], [3.649, 1.991, 4.901], [9.434, 9.215, 9.552], [1.696, 9.289, 5.974], [7.444, 3.672, 9.693], [3.399, 7.308, 7.736], [8.733, 9.384, 7.007], [6.128, 2.6, 3.825], [5.61, 6.697, 2.674], [3.957, 0.714, 2.369], [7.122, 7.331, 7.443], [9.864, 8.724, 4.658], [5.34, 8.471, 0.152], [8.796, 1.659, 7.371], [6.419, 4.653, 1.296], [1.634, 2.331, 7.042], [1.925, 6.08, 5.471], [0.785, 9.31, 3.113], [4.946, 9.486, 2.779], [0.187, 9.899, 0.503], [10.774, 7.528, 7.148], [4.663, 4.776, 4.601], [1.491, 7.062, 10.665], [10.19, 6.333, 4.906], [0.456, 6.732, 2.827], [1.97, 4.334, 2.614], [3.872, 4.187, 7.046], [9.365, 0.279, 1.989], [8.449, 3.592, 4.277], [7.841, 8.692, 2.532], [3.87, 10.692, 10.452], [7.324, 10.205, 0.011], [5.839, 1.264, 10.738], [6.777, 4.078, 6.497], [6.635, 0.48, 2.51], [8.548, 0.783, 4.723], [1.748, 4.752, 8.841], [2.716, 7.943, 3.653], [4.83, 2.454, 8.576], [3.536, 0.2, 7.425], [10.391, 2.294, 3.051], [8.788, 5.474, 2.492], [5.077, 9.27, 8.532], [1.616, 1.544, 9.408]], "Y": [[2.497, 2.26, 2.944], [10.418, 10.87, 3.921], [5.342, 3.41, 10.719], [0.339, 5.27, 7.162], [3.371, 8.155, 9.842], [6.756, 4.901, 3.572], [7.89, 1.533, 9.799], [8.562, 4.806, 0.393], [6.874, 5.387, 8.38], [10.665, 4.499, 3.563], [3.423, 5.992, 3.107], [4.163, 9.084, 6.571], [1.82, 4.921, 0.188], [7.213, 8.75, 9.104]], "Zr": [[3.73, 6.021, 6.286], [4.956, 0.419, 8.844], [2.843, 3.11, 8.607], [9.105, 9.61, 0.726], [6.227, 8.297, 3.828], [8.841, 3.532, 6.351], [0.895, 8.093, 1.283], [10.821, 9.303, 8.048], [2.146, 0.563, 6.044], [1.82, 10.925, 10.712]]}}, "run_times": ["melt and quench on the learned potential PET-MAD-S 1.6 (with VASP's single points, to correct its pressure), 6 runs (96 to 104 atoms): 3,827 to 6,324 s each on 4 vCPUs (Intel Xeon).", "r²SCAN+rVV10 relaxation in VASP, 6 runs (96 to 104 atoms): 226 to 571 s each on 16 vCPUs (AMD EPYC, Intel Xeon).", "r²SCAN response to a field in VASP, 4 runs (99 to 104 atoms): 1,724 to 2,343 s each on 16 vCPUs (AMD EPYC, Intel Xeon).", "r²SCAN+rVV10 force constants in VASP, 4 runs (99 to 104 atoms): 506 to 872 s each on 16 vCPUs (AMD EPYC, Intel Xeon).", "r²SCAN+rVV10 elastic constants in VASP, 6 runs (96 to 104 atoms): 928 to 1,851 s each on 16 vCPUs (AMD EPYC).", "HSE06 levels in VASP, 4 runs (99 to 104 atoms): 217 to 479 s each on 16 vCPUs (AMD EPYC, Intel Xeon).", "r²SCAN optical spectrum in VASP, 4 runs (99 to 104 atoms): 576 to 986 s each on 16 vCPUs (AMD EPYC, Intel Xeon)."]}